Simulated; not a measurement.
{"formula": "Ba2SrIn2", "space_group": "P-3m1", "property": "relaxed structure and formation energy", "method": {"name": "r²SCAN", "program": "dft", "known_error": "On alloys and other crystals with few anions or none in our tests, it missed measured formation enthalpies by 0.05 eV per atom and volumes by 1.5% on average. Its competing phases and elements may have used any of our builds. Put on one zero, their energies agreed within 0.13 meV per atom in nine of ten, but about one magnetic run in fifty ended in another state."}, "notes": ["A learned potential took the relaxation's first steps, and DFT finished it. No distortion of lower symmetry was looked for, except any that an order of spins or orbitals brings, so the crystal may be unstable against one.", "The hull is built from a list of measured and predicted phases of these elements, in the same method. Most of those were relaxed by a learned potential and then loosely by DFT, which in a few left the potential's cell as it was.", "The states at the Fermi level are averaged over about 0.1 eV.", "The formation energy is relative to bcc Ba, fcc Sr (ferromagnetic in r²SCAN, unlike the real metal; the moments lower that metal by about 8 meV per Sr atom) and tetragonal In."], "caution": "Some of these results are doubtful; see the notes after them.", "structure": {"cell": {"a": 5.759, "c": 7.502}, "sites": [["Ba", "2d", "1/3", "2/3", 0.3382], ["Sr", "1a", 0, 0, 0], ["In", "2d", "1/3", "2/3", 0.8607]], "relaxed_in": "r²SCAN", "before_relaxation": {"source": "a calculated one from the Alexandria database", "space_group": "P-3m1", "cell": {"a": 5.796, "c": 7.492}, "sites": [["Ba", "2d", "1/3", "2/3", 0.3368], ["Sr", "1a", 0, 0, 0], ["In", "2d", "1/3", "2/3", 0.8591]]}}, "values": {"formation_energy_eV_per_atom": -0.439, "energy_above_hull_meV_per_atom": 54, "cohesive_energy_eV_per_atom": 2.57, "band_gap_eV": 0.0, "states_at_fermi_level_per_eV_per_atom": 0.27, "unenhanced_sommerfeld_coefficient_mJ_per_K2_per_mol_of_atoms": 0.63, "density_g_per_cm3": 4.56, "volume_Å3_per_atom": 43.09, "magnetic_order": "antiferromagnetic", "kind_of_order_is_decided_in_this_method": true, "net_moment_μB_per_formula_unit": 0.0, "dimensions_of_bonding": 3, "is_polar": false, "nearest_neighbours_Å": {"Sr–In": 3.49, "Ba–In": 3.58}, "neighbours": {"Ba": "5 In (1 at 3.58, 3 at 3.64 and 1 at 3.92 Å), 3 Ba at 4.12 Å and 3 Sr at 4.18 Å", "Sr": "6 In at 3.49 Å and 6 Ba at 4.18 Å", "In": "3 Sr at 3.49 Å, 5 Ba (1 at 3.58, 3 at 3.64 and 1 at 3.92 Å) and 3 In at 3.93 Å"}, "lowest_mixture_of_other_formulas": [{"formula": "BaIn", "space_group": "Cmcm", "share_of_atoms": 0.541, "formation_energy_eV_per_atom": -0.579, "structure_is_from": "the Materials Project"}, {"formula": "Sr28In11", "space_group": "Imm2", "share_of_atoms": 0.279, "formation_energy_eV_per_atom": -0.388, "structure_is_from": "the Materials Project"}, {"formula": "Ba28In11", "space_group": "Imm2", "share_of_atoms": 0.18, "formation_energy_eV_per_atom": -0.395, "structure_is_by_analogy": true}], "energy_above_that_mixture_meV_per_atom": 54}, "notes_on_the_results": {"notes": ["Another structure of this formula, one from Alexandria in space group C2/m, lies 33 meV per atom below the crystal. That structure has a formation energy of −0.471 eV per atom and 40.1 Å³ per atom, and is listed with 10 atoms in its primitive cell. On its own mesh of k-points, that structure's gap is zero in r²SCAN.", "Only some starts reach its moments, and DFT often gives such a metal moments that the real one lacks, so this one's may not be real.", "It has no gap, as the valence and conduction bands overlap, by at least 0.23 eV."]}, "run_times": {"relaxation_and_ground_state": ["The learned potential PET-MAD, first guess at the structure, which DFT may not use (5 atoms): 12 s on 4 vCPUs (AMD EPYC).", "r²SCAN single point, 7 runs: from 7 s (5 atoms, 144 k-points, light settings) to 27 s (10 atoms, 72 k-points, spin-polarised, light settings) on 4 vCPUs, summing to 1.9 min.", "r²SCAN single point, 2 runs (10 atoms, 72 k-points, spin-polarised, light settings): 11 to 14 s each on 16 vCPUs (Intel Xeon).", "r²SCAN relaxation (5 atoms, 240 k-points, 5 steps): 14 s on 4 vCPUs (AMD EPYC).", "r²SCAN relaxation, 2 runs (5 atoms, 525 k-points, 4 steps): 13 s and 20 s (spin-polarised) on 16 vCPUs.", "r²SCAN single point with band energies, 2 runs (5 atoms, 525 k-points, spin-polarised): 23 s (bands at 131 k-points) and 42 s (bands at 394 k-points) on 16 vCPUs (Intel Xeon).", "r²SCAN single point with band energies, 2 runs (5 atoms, 525 k-points, spin-polarised): 29 s (bands at 7 k-points) and 33 s (bands at 12 k-points) on 4 vCPUs (AMD EPYC).", "Together these used 46 vCPU-minutes."]}}